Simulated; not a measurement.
{"step": "AlH3Cl* → AlH3* + Cl*", "face": "IrAl(110)", "about": "Part of a network of reactions for the thermal atomic layer deposition of IrAl on itself. The slab was cut from the crystal at rev-vdW-DF2's lattice (a = 3.006 Å), and is 6.5 Å thick, with its lowest 50% of atoms held and Al and Ir outermost. In rev-vdW-DF2 it had the lowest surface energy, by only 1 to 3%, of 8 endings of 5 low-index faces that aren't polar, each in its smallest cell, at chemical potentials midway between those of the film's equilibria with its two neighbouring solids. In rev-vdW-DF2's tests of this slab with Cl, CO and an adatom, a finer k-mesh than the energies' moved an energy of adsorption by up to 0.04 eV (2.2%), a wider cell (where the site was the same) by 0.02 eV (1.0%), and more held layers by 0.08 eV (4.1%), where the percentages are of those energies' mean size.", "method": "Plane-wave PAW DFT in our DFT code. rev-vdW-DF2 made the structures and vibrations, from starts that learned potentials proposed, and r²SCAN+rVV10, optB88-vdW and RPBE are single points on those structures. optB88-vdW is close kin to rev-vdW-DF2, so their agreement shows little, and RPBE has no dispersion, so it binds large fragments too weakly. A star marks what is adsorbed. Each fragment is alone in its cell on a clean face, where a film that grows is crowded and rough. Energies are electronic, with no zero-point energy unless they say so. The slab is Al32Ir32, with its lowest 32 atoms held, in a cell of 1.02 nm² by 22.5 Å, with a dipole correction. Its k-mesh is 2×2 shifted for structures and 3×3 for energies, which are extrapolated from a Gaussian smearing of 0.2 eV. Each energy had a search for lower electronic states. rev-vdW-DF2's also tested for a magnet, and the other methods have spin only where it found one. Wavenumbers are with the slab held still, so by the reduced mass the stretch of a bond to one of its atoms is too low, by up to about half where that atom is much the lighter. Reactants and products are each at their lowest found, and apart, from runs that aren't among those timed here. Atoms count as bonded within 1.22 times the sum of their covalent radii plus 0.1 Å, and hollows of different stacking aren't told apart.", "search": "The learned potential PET-MAD began 18 scans and 40 guesses with the bonds half made, and refined the lowest, which it also tried at 24 other places. Another learned potential climbed from 32 copies of the lowest tops. DFT tried 1 of the lowest paths, and a lower one may exist. Moves between sites and conformers are taken to be faster than the step. One calculator jumped between all these structures, which is the likely cause of any warning on its trajectory's energy.", "known_errors": ["Against 15 barriers of small molecules on Ru, Rh, Ir and NiAl, derived from measurements (three are those of functionals that match molecular beams, one of them RPBE), the mean absolute error was 0.41 eV (46% of the mean size) in rev-vdW-DF2, 0.50 (55%) in r²SCAN+rVV10, 0.35 (39%) in optB88-vdW and 0.16 (18%) in RPBE. On average rev-vdW-DF2 put the 7 from the gas 0.56 eV (77%) too low, the 5 splittings on the surface 0.29 eV (31%) too low and the 3 recombinations 0.28 eV (22%) too high. In rev-vdW-DF2, 29 differences between them of over 0.2 eV (0.87 on average) were 58% off, and 86% had the right sign. So rev-vdW-DF2 missed our pass mark (0.2 eV and 25%, with differences under 50% off and 85% right in sign). RPBE met it. Trends between faces are barely tested. No measured case had a halogen, a precursor or a large ligand, or was on Mo or a silicide.", "In all 26 whole reactions that were checked against tabulated enthalpies (of metal halides, carbonyls and RuO₄), all four methods put the way from the gaseous precursor to the film too far uphill, by a mean 1.6 to 1.9 eV a molecule (47% to 57% of the mean size). Their spread doesn't show this error, and how it's shared among the steps is unknown.", "A random 162 steps were searched again on PET-MAD alone, about three times as hard and from another seed. In rev-vdW-DF2 its top was over 0.1 eV lower (about 14% of a typical barrier) in 24, and that much higher in 11. Only 10 of the lower ones were converged saddles that lead to the products, and those were at most 0.5 eV lower.", "As a test of the program alone, VASP made r²SCAN+rVV10 single points on the same structures for 1099 steps of smaller fragments without spin. Its barriers differed from our DFT code's by a mean 0.004 eV (0.6% of their mean size), and by at most 0.03."], "outcome": "The top is a saddle that was converged on DFT's forces, with a negative curvature along its mode. DFT relaxations from its two sides gave the structures before and after it. Those could stop at 0.05 eV/Å, so either may be a shelf and no true minimum.", "top_above_the_reactants_eV": {"optB88-vdW": 0.77, "RPBE": 0.75}, "reaction_energy_eV": {"rev-vdW-DF2": 0.42, "r²SCAN+rVV10": 0.38, "optB88-vdW": 0.49, "RPBE": 0.52, "range": "0.14 eV, 31% of their mean size (0.11 eV without RPBE)", "signs": "agree"}, "rates": {"about": "By transition-state theory, at kT/h over the highest in free energy of the top and the two sides, with no tunnelling, diffusion or count of equivalent paths. Where two fragments meet, a constant is per site, and is to be multiplied by both coverages. The adsorbate's atoms vibrate harmonically on a rigid slab, with imaginary modes and those under 50 cm⁻¹ raised to that, which understates the entropy of what is loosely bound.", "°C": [200, 300, 400], "forward": {"rev-vdW-DF2_zero_point_change_to_the_top_eV": -0.03, "rev-vdW-DF2_prefactor_over_the_top_at_300_°C_per_s": "5.9e+12", "log10_rate_constant_per_s": {"rev-vdW-DF2": [5.4, 6.7, 7.6], "r²SCAN+rVV10": [5.4, 6.8, 7.7], "optB88-vdW": [4.8, 6.2, 7.2], "RPBE": [5.1, 6.4, 7.4], "range": [0.6, 0.6, 0.5], "range_without_RPBE": [0.6, 0.6, 0.5]}}, "backward": {"rev-vdW-DF2_zero_point_change_to_the_top_eV": 0.0, "rev-vdW-DF2_prefactor_over_the_top_at_300_°C_per_s": "2.5e+12", "log10_rate_constant_per_s": {"rev-vdW-DF2": [9.2, 9.8, 10.2], "r²SCAN+rVV10": [8.9, 9.5, 9.9], "optB88-vdW": [9.5, 10.0, 10.3], "RPBE": [10.0, 10.4, 10.7], "range": [1.1, 0.9, 0.8], "range_without_RPBE": [0.6, 0.5, 0.4]}}}, "in_rev-vdW-DF2": {"apart": {"AlH3Cl*": "Al to 2 Al and 2 Ir; Cl to 1 Al; H to 1 Ir (×2)", "AlH3*": "Al to 2 Al and 2 Ir; H to 1 Ir (×2)", "Cl*": "Cl to 2 Al and 1 Ir"}, "along_the_path": {"before": {"eV_against_the_top_on_the_structures_mesh": -0.74, "parting_Al1–Cl2_Å": 2.25, "bonded": "Al to 2 Al and 2 Ir; Cl to 1 Al; H to 1 Ir (×2)"}, "top": {"eV_against_the_top_on_the_structures_mesh": 0.0, "parting_Al1–Cl2_Å": 4.83, "bonded": "Al to 2 Al and 2 Ir; Cl to 1 Ir; H to 1 Ir (×2)"}, "after": {"eV_against_the_top_on_the_structures_mesh": -0.25, "parting_Al1–Cl2_Å": 5.0, "bonded": "Al to 2 Al and 2 Ir; Cl to 1 Al and 1 Ir; H to 1 Ir (×2)"}}, "at_the_top": {"bonds_to_the_slab_Å": {"Al1–Ir(s)": [2.45, 2.46], "Al1–Al(s)": [2.84, 3.11], "Cl2–Ir(s)": [2.41], "H3–Ir(s)": [1.65], "H4–Ir(s)": [1.64]}, "own_bonds_Å": {"Al1–H5": 1.57}, "bader_charge_e": 0.43, "bader_charges_e": {"Al1": 2.02, "Cl2": -0.51, "H3": -0.21, "H4": -0.2, "H5": -0.68}, "work_function_eV": {"clean": 5.22, "with_it": 5.28}, "d_band_centre_of_the_bonded_atoms_when_clean_eV": -1.69, "largest_move_of_a_slab_atom_Å": 0.22, "wavenumbers_cm-1": "57i 51 107 214 262 277 313 340 422 513 600 605 1929 1936 1950", "structure_Å": "Al1 0.00 0.00 1.86; Cl2 4.63 -1.36 2.21; H3 1.71 1.15 1.44; H4 -0.71 -1.93 1.50; H5 0.00 0.01 3.44; Al(s) -1.66 1.19 -0.10; Al(s) 1.90 -1.40 -0.16; Ir(s) -0.78 -1.35 -0.03; Ir(s) 1.02 1.14 -0.05; Ir(s) 4.46 -1.31 -0.19"}}, "run_times": ["a search for a fragment's poses with the learned potential PET-MAD (69 atoms): 334 s on 16 vCPUs (Intel Xeon).", "a search for a step's saddles with the learned potential PET-MAD (69 atoms): 645 s on 16 vCPUs (AMD EPYC).", "rev-vdW-DF2 search for a saddle and its ends in our DFT code, with the learned potential PET-MAD choosing the steps (69 atoms): 2,578 s on 16 vCPUs (Intel Xeon).", "rev-vdW-DF2 relaxation of a slab in our DFT code (64 atoms): 18 s on 16 vCPUs (AMD EPYC).", "rev-vdW-DF2 single point on a slab in our DFT code, with a search for lower electronic states, 3 runs (64 to 69 atoms): 18 to 177 s each on 16 vCPUs (AMD EPYC).", "r²SCAN+rVV10 single point on a slab in our DFT code, with a search for lower electronic states, 2 runs (64 to 69 atoms): 67 to 80 s each on 16 vCPUs (AMD EPYC).", "optB88-vdW single point on a slab in our DFT code, with a search for lower electronic states, 2 runs (64 to 69 atoms): 24 to 30 s each on 16 vCPUs (AMD EPYC).", "RPBE single point on a slab in our DFT code, with a search for lower electronic states, 2 runs (64 to 69 atoms): 18 to 21 s each on 16 vCPUs (AMD EPYC).", "searches for saddles and their ends with a learned potential, and not DFT (69 atoms): 5 s on one shared H100.", "rev-vdW-DF2 force constants of an adsorbate by finite differences in our DFT code (69 atoms): 205 s on 16 vCPUs (AMD EPYC)."]}